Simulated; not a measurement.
{"formula": "K5(AsO4)F2", "space_group": "Amm2", "property": "relaxed structure and formation energy", "method": {"name": "r²SCAN", "program": "dft", "known_error": "On oxides and halides in our tests, it missed measured formation enthalpies by 0.07 eV per atom and volumes by 1% on average. Its competing phases and elements may have used any of our builds. Put on one zero, their energies agreed within 0.13 meV per atom in nine of ten, but about one magnetic run in fifty ended in another state."}, "notes": ["A learned potential took the relaxation's first steps, and DFT finished it. No distortion of lower symmetry was looked for, except any that an order of spins or orbitals brings, so the crystal may be unstable against one.", "The hull is built from a list of measured and predicted phases of these elements, in the same method. Most of those were relaxed by a learned potential and then loosely by DFT, which in a few left the potential's cell as it was.", "A label such as K1 counts that element's sites, in the structure's order.", "The formation energy is relative to bcc K, black As (not its usual form), O₂ molecules and F₂ molecules.", "Our list of phases has no other structure of this formula, so none was compared.", "The gap in r²SCAN is typically 20 to 30% too narrow, by our tests."], "values": {"formation_energy_eV_per_atom": -2.196, "energy_above_hull_meV_per_atom": 33, "cohesive_energy_eV_per_atom": 3.88, "band_gap_eV": 4.27, "gap_is_direct": true, "least_direct_gap_eV": 4.27, "density_g_per_cm3": 2.74, "volume_Å3_per_atom": 18.79, "magnetic_order": "none", "dimensions_of_bonding": 3, "is_polar": true, "nearest_neighbours_Å": {"As–O": 1.7, "K–F": 2.59, "K–O": 2.59}, "neighbours": {"K1": "2 O at 2.59 Å and 4 F (2 at 2.61 and 2 at 3.10 Å)", "K2": "2 F at 2.59 and 2.66 Å and 4 O (3 at 2.65 to 2.79 and 1 at 3.20 Å)", "As": "4 O at 1.70 Å [AsO₄ tetrahedron]", "O1": "1 As at 1.70 Å and 5 K (1 at 2.59, 2 at 2.78 and 2 at 3.20 Å)", "O2": "1 As at 1.70 Å and 4 K (2 at 2.65 and 2 at 2.79 Å)", "F": "6 K (5 at 2.59 to 2.66 and 1 at 3.10 Å)"}, "shortest_distances_of_other_pairs_Å": {"K–K": 3.33, "K–As": 3.51}, "lowest_mixture_of_other_formulas": [{"formula": "K3AsO4", "space_group": "Pnma", "share_of_atoms": 0.667, "formation_energy_eV_per_atom": -1.88, "structure_is_by_analogy": true}, {"formula": "KF", "space_group": "Fm-3m", "share_of_atoms": 0.333, "formation_energy_eV_per_atom": -2.929, "structure_is_from": "the Materials Project"}], "energy_above_that_mixture_meV_per_atom": 33}, "structure": {"cell": {"a": 7.625, "b": 9.568, "c": 6.182}, "sites": [["K", "2a", 0, 0, 0], ["K", "8f", 0.2625, 0.1856, 0.4849], ["As", "2b", 0.5, 0, 0.9849], ["O", "4c", 0.3189, 0, 0.1456], ["O", "4e", 0.5, 0.1428, 0.821], ["F", "4d", 0, 0.2173, 0.7456]], "relaxed_in": "r²SCAN", "before_relaxation": {"source": "a calculated one from the Alexandria database", "space_group": "Amm2", "cell": {"a": 7.629, "b": 10.001, "c": 6.286}, "sites": [["K", "2a", 0, 0, 0], ["K", "8f", 0.2629, 0.1855, 0.4906], ["As", "2b", 0.5, 0, 0.9988], ["O", "4c", 0.3167, 0, 0.1628], ["O", "4e", 0.5, 0.1399, 0.8357], ["F", "4d", 0, 0.2098, 0.7535]]}}, "notes_on_the_results": {"notes": ["No moments survive from a start with parallel spins.", "The band gap is direct, at Γ. The valence bands are as high at the zone-boundary point k = (0, 0.5, 0.5), to within 0.01 eV. Here k is in the reciprocal axes of the conventional cell."]}, "run_times": {"relaxation_and_ground_state": ["The learned potential PET-MAD, first guess at the structure, which DFT may not use (12 atoms): 16 s on 4 vCPUs (AMD EPYC).", "r²SCAN single point, 2 runs (12 atoms): 19 s (48 k-points, spin-polarised) and 30 s (160 k-points) on 4 vCPUs (Intel Xeon).", "r²SCAN relaxation (12 atoms, 48 k-points, 5 steps): 17 s on 4 vCPUs (Intel Xeon).", "r²SCAN single point with band energies, 2 runs (12 atoms, 48 k-points): 14 s (bands at 16 k-points) and 44 s (bands at 63 k-points) on 4 vCPUs (Intel Xeon).", "Together these used 9.3 vCPU-minutes."]}}